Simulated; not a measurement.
{"formula": "C15H13ClN4O", "space_group": "P-1", "property": "spin–orbit splittings at the band edges", "method": {"name": "r²SCAN with spin–orbit coupling", "program": "dft", "known_error": "In our tests on 11 semiconductors with no atom heavier than tellurium, r²SCAN's split-off energies were typically 5% under the measured ones (in Carrier and Wei, arXiv:cond-mat/0403409), while its gaps are usually too narrow, and its spin splittings have had only one test against measurement (Sakano et al., arXiv:1205.3005)."}, "notes": ["The bands, and so the gap, were made self-consistent with spin–orbit coupling, with no atom moved.", "The crystal has an inversion, which with time reversal keeps every level twofold, so no band's spins are split.", "Coordinates of k are in the reciprocal axes of the conventional cell.", "The remaining notes are on the crystal's structure and ground state.", "In a crystal of molecules, the gap in r²SCAN+rVV10 was typically 35 to 45% narrower than by G₀W₀ in our tests."], "values": {"r²SCAN_gap_without_the_coupling_eV": 3.46, "r²SCAN_gap_with_the_coupling_eV": 3.46, "valence_top_at": "Γ", "conduction_bottom_at": "zone-boundary point k = (0.5, 0, 0)", "valence_spin_splitting_meV": 0, "valence_spin_splitting_coefficient_α_eV_Å": 0, "conduction_spin_splitting_meV": 0, "conduction_spin_splitting_coefficient_α_eV_Å": 0}, "structure": {"cell": {"a": 7.029, "b": 7.342, "c": 14.095, "alpha": 88.55, "beta": 78.74, "gamma": 71.33}, "sites": [["C", "2i", 0.0011, 0.1709, 0.127], ["C", "2i", 0.0286, 0.0522, 0.205], ["C", "2i", 0.0703, 0.329, 0.1192], ["C", "2i", 0.1301, 0.0927, 0.2728], ["C", "2i", 0.1675, 0.3707, 0.189], ["C", "2i", 0.2009, 0.2492, 0.2658], ["C", "2i", 0.2313, 0.518, 0.5178], ["C", "2i", 0.2323, 0.547, 0.1835], ["C", "2i", 0.2322, 0.3327, 0.5422], ["C", "2i", 0.2825, 0.6291, 0.5805], ["C", "2i", 0.2839, 0.2596, 0.6284], ["C", "2i", 0.3338, 0.5576, 0.6676], ["C", "2i", 0.3341, 0.372, 0.6925], ["C", "2i", 0.3825, 0.2872, 0.783], ["C", "2i", 0.5007, 0.2211, 0.9209], ["H", "2i", 0.0342, 0.065, 0.7861], ["H", "2i", 0.0462, 0.4237, 0.0593], ["H", "2i", 0.0788, 0.8583, 0.9264], ["H", "2i", 0.1614, 0.6436, 0.1304], ["H", "2i", 0.1928, 0.5741, 0.4497], ["H", "2i", 0.1829, 0.6243, 0.2539], ["H", "2i", 0.1933, 0.2441, 0.4936], ["H", "2i", 0.2838, 0.7728, 0.5615], ["H", "2i", 0.2777, 0.279, 0.3203], ["H", "2i", 0.2877, 0.1146, 0.647], ["H", "2i", 0.3716, 0.6451, 0.7167], ["H", "2i", 0.4107, -0.0302, 0.9348], ["H", "2i", 0.5104, 0.4158, 0.0939], ["O", "2i", 0.4184, 0.7706, 0.009], ["N", "2i", 0.3457, 0.1293, 0.8134], ["N", "2i", 0.4167, 0.0913, 0.8977], ["N", "2i", 0.4577, 0.4897, 0.1593], ["N", "2i", 0.4752, 0.3504, 0.8474], ["Cl", "2i", 0.1598, 0.9484, 0.3724]], "relaxed_in": "r²SCAN+rVV10", "starting_structure": "a measured one from the Crystallography Open Database"}, "ground_state": {"method": "r²SCAN+rVV10", "program": "dft", "energy_above_hull_meV_per_atom": 275, "magnetic_order": "none"}, "notes_on_the_results": {"notes": ["Without the coupling, neither edge is a threefold level that lies clear of the other bands, so no split-off energy is given.", "The remaining notes are on the crystal's structure and ground state.", "Its volume ends 6% smaller than in the measured structure from which it began. The calculation leaves out thermal and zero-point expansion."]}, "run_times": {"this_property": ["r²SCAN single point, 2 runs (68 atoms): 11 s (18 k-points) and 22 s (60 k-points) on 16 vCPUs (Intel Xeon).", "r²SCAN single point with band energies, 2 runs (68 atoms, 18 k-points): 23 s (bands at 73 k-points) and 32 s (bands at 52 k-points) on 16 vCPUs.", "r²SCAN+SOC single point with band energies (68 atoms, 18 k-points, with a search for the band edges over many further k-points): 52 s on 16 vCPUs (Intel Xeon).", "Together these used 37 vCPU-minutes."]}}